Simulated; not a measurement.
{"formula": "VAl3", "space_group": "I4/mmm", "property": "relaxed structure and ground state", "method": {"name": "vdW-DF2", "program": "VASP 6.6.1", "in_general": "The crystal is relaxed with density functional theory in VASP, a plane-wave PAW code, using vdW-DF2, a nonlocal van der Waals functional, with spin. DFT starts from a learned potential's guess (PET-MAD or PET-OMat) where that lies near the starting structure, and from the starting structure too where the guess goes far. A few collinear magnetic orders are tried wherever a moment survives, and the relaxation keeps the starting symmetry unless such an order lowers it. All this is at 0 K, for perfectly ordered crystals, without zero-point energy, spin–orbit coupling or a Hubbard U. VASP gives the energies, forces and stresses, and our own optimiser moves the atoms and the cell, with the stress corrected for the finite cutoff."}, "values": {"volume_Å3_per_atom": 15.11, "density_g_per_cm3": 3.62, "formation_energy_eV_per_atom": -0.297, "band_gap_eV": 0.0, "magnetic_order": "none"}, "structure": {"cell": {"a": 3.794, "c": 8.398}, "sites": [["V", "2a", 0, 0, 0], ["Al", "2b", 0, 0, 0.5], ["Al", "4d", 0, 0.5, 0.25]], "relaxed_in": "vdW-DF2", "starting_structure": "a calculated one from the Materials Project", "before_relaxation": {"space_group": "I4/mmm", "cell": {"a": 3.741, "c": 8.238}, "sites": [["V", "2a", 0, 0, 0], ["Al", "2b", 0, 0, 0.5], ["Al", "4d", 0, 0.5, 0.25]]}}, "notes_on_the_results": {"notes": ["Relaxed VAl₃: space group I4/mmm, 4 atoms in the primitive cell, 15.11 Å³ per atom, 3.62 g/cm³", "Neighbours: V has 12 Al (4 at 2.68 and 8 at 2.83 Å) [cuboctahedron]. Al1 has 4 V at 2.68 Å and 8 Al at 2.83 Å [cuboctahedron]. Al2 has 8 Al (4 at 2.68 and 4 at 2.83 Å) and 4 V at 2.83 Å [cuboctahedron]. The shortest V–V distance is 3.79 Å.", "Formation energy: −0.297 eV per atom, from bcc V (space group Im-3m) and fcc Al (space group Fm-3m).", "Magnetism: no moments. No lower state came from starting with parallel or opposed spins.", "Band gap (vdW-DF2): none, as the valence and conduction bands overlap, by at least 0.10 eV. The density of states at the Fermi level, averaged over about 0.1 eV, is 0.20 per eV per atom."]}, "run_times": {"this_calculation": ["VASP, vdW-DF2 single point, 11 runs (light settings): from 15 s (4 atoms, 400 k-points) to 66 s (8 atoms, 216 k-points, spin-polarised) on 16 vCPUs, summing to 5.2 min.", "The learned potential PET-OMat, finite-difference Hessian to precondition DFT's relaxation, 3 runs (4 atoms): 12 to 13 s each on 4 vCPUs (AMD EPYC), summing to 38 s.", "VASP, vdW-DF2 relaxation, 3 runs (4 atoms): from 45 s (147 k-points, 4 steps) to 1.8 min (2,025 k-points, 3 steps) on 16 vCPUs, summing to 3.3 min.", "VASP, vdW-DF2 single point with band energies (4 atoms, 864 k-points, bands at 811 k-points): 49 s on 16 vCPUs (AMD EPYC).", "Together these used 2.5 vCPU-hours."]}}